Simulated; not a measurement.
{"formula": "Y3Pd3Ga2", "space_group": "Cmcm", "property": "orbital make-up of the electronic states", "method": {"name": "r²SCAN, with Löwdin's projections of the states", "program": "our DFT code", "known_error": "In our tests on 61 crystals, our DFT code and VASP agreed within 0.05 eV on a centre and 1 point on a share nine times in ten, but another choice of orbitals often changes a share by 10 to 60% of itself, and typically moves a centre by 0.1 eV, or by 0.3 for an early metal's d and 0.7 for a metal's p."}, "notes": ["Our DFT code projects the states on free atoms' orbitals, made orthogonal by Löwdin's method, and our own script averages over energy, so counts and shares are approximate.", "A shell's centre is the mean energy of the middle 80% of its filled states, over all its element's atoms, and its marks are the means around their 10% and 90% points. Its count includes its share of the bonds, so a formally empty shell has one too.", "Energies are from the Fermi level, and states are counted down to −12 eV, or −17 for Y 4d, Ga 4s and Ga 4p. A shell may have gaps between its marks, so its centre is a mean and needn't be a level. Weight in a distant band can pull a mark far out, and the centre too.", "Densities of states are of both spins, and are converged to about 5%, except beside narrow peaks and in dips. Those at the Fermi level are averaged over about 0.1 eV, so beside a steep edge they take in its tail.", "The rest of the states lies in shells that aren't named, such as most elements' outer s, or in no orbital, as between the atoms. Most metals' empty p shells aren't projected on, so their neighbours' counts and shares take in part of that weight.", "The d shell of Y is wide enough to take in part of the neighbours' states, so its weight in the filled states and at the Fermi level can be too high."], "values": {"filled_shells": {"Y 4d": {"electrons_per_atom": 1.9, "centre_eV": -2.15, "lower_mark_eV": -5.4, "upper_mark_eV": -0.2}, "Pd 4d": {"electrons_per_atom": 9.3, "centre_eV": -3.43, "lower_mark_eV": -4.3, "upper_mark_eV": -2.3}, "Ga 4s": {"electrons_per_atom": 1.2, "centre_eV": -6.68, "lower_mark_eV": -8.1, "upper_mark_eV": -1.7}, "Ga 4p": {"electrons_per_atom": 2.4, "centre_eV": -2.56, "lower_mark_eV": -4.7, "upper_mark_eV": -0.3}}, "states_at_the_fermi_level_per_eV_per_atom": 0.73, "mean_states_per_eV_per_atom_in_ranges_from_the_fermi_level": {"−1.5 to 0 eV": 0.53, "−0.3 to 0 eV": 0.71, "0 to 0.3 eV": 0.71, "0 to 1.5 eV": 0.7}, "shares_at_the_fermi_level_percent": {"Y 4d": 49, "Ga 4p": 28, "Pd 4d": 10, "Ga 4s": 1, "the rest": 11}, "states_at_the_fermi_level_per_eV_per_atom_of_its_element": {"Y 4d": 0.95, "Pd 4d": 0.2, "Ga 4s": 0.041, "Ga 4p": 0.83}}, "structure": {"cell": {"a": 4.374, "b": 10.459, "c": 14.379}, "sites": [["Y", "4c", 0, 0.1324, 0.25], ["Y", "8f", 0, 0.4183, 0.105], ["Pd", "4c", 0, 0.8458, 0.25], ["Pd", "8f", 0, 0.12, 0.0428], ["Ga", "8f", 0, 0.2866, 0.5984]], "relaxed_in": "r²SCAN", "starting_structure": "a calculated one from the Alexandria database"}, "ground_state": {"method": "r²SCAN", "program": "our DFT code", "energy_above_hull_meV_per_atom": 57, "magnetic_order": "none"}, "notes_on_the_results": {"notes": ["Within 1.5 eV of the Fermi level the density of states, per eV and atom and averaged over about 0.1 eV, is highest (0.90) at the upper end of that range. Within 1.5 eV of the Fermi level it is lowest (0.36) at −1.35 eV."]}, "run_times": {"this_property": ["Our DFT code, r²SCAN single point with density of states (16 atoms, 243 k-points, 1,280-point k-mesh for the density of states): 84 s on 16 vCPUs (Intel Xeon)."]}}